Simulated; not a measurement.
{"formula": "GaSeF", "space_group": "Pnnm", "property": "spin–orbit splittings at the band edges", "method": {"name": "r²SCAN with spin–orbit coupling", "program": "dft", "known_error": "In our tests on 11 semiconductors with no atom heavier than tellurium, r²SCAN's split-off energies were typically 5% under the measured ones (in Carrier and Wei, arXiv:cond-mat/0403409), while its gaps are usually too narrow, and its spin splittings have had only one test against measurement (Sakano et al., arXiv:1205.3005)."}, "notes": ["The bands, and so the gap, were made self-consistent with spin–orbit coupling, with no atom moved.", "The crystal has an inversion, which with time reversal keeps every level twofold, so no band's spins are split.", "The remaining notes are on the crystal's structure and ground state.", "The gap in r²SCAN+rVV10 is typically 20 to 30% too narrow, by our tests."], "values": {"r²SCAN_gap_without_the_coupling_eV": 3.1, "r²SCAN_gap_with_the_coupling_eV": 3.04, "valence_top_at": "Γ", "conduction_bottom_at": "Γ", "valence_spin_splitting_meV": 0, "valence_spin_splitting_coefficient_α_eV_Å": 0, "conduction_spin_splitting_meV": 0, "conduction_spin_splitting_coefficient_α_eV_Å": 0}, "structure": {"cell": {"a": 5.15, "b": 11.728, "c": 3.801}, "sites": [["Ga", "4g", 0.0412, 0.1736, 0], ["Se", "4g", 0.1777, 0.6422, 0], ["F", "4g", 0.2138, 0.9288, 0]], "relaxed_in": "r²SCAN+rVV10", "starting_structure": "a calculated one from the Alexandria database"}, "ground_state": {"method": "r²SCAN+rVV10", "program": "dft", "energy_above_hull_meV_per_atom": 99, "magnetic_order": "none"}, "notes_on_the_results": {"notes": ["Without the coupling, the valence edge at Γ has three levels within 274 meV. With it, the second pair of levels there lies 229 meV lower than the first, and the third 310 meV lower. The closest fit to one threefold level has a split-off energy of 69 meV. That doesn't count as a value, since the fit misses one of the levels by 49 meV.", "Without the coupling, the conduction edge isn't a threefold level that lies clear of the other bands, so it gets no split-off energy."]}, "run_times": {"this_property": ["r²SCAN single point, 2 runs (12 atoms): 9 s (40 k-points) and 18 s (180 k-points) on 4 vCPUs (AMD EPYC).", "r²SCAN single point with band energies (12 atoms, 40 k-points, bands at 86 k-points): 9 s on 16 vCPUs (AMD EPYC).", "r²SCAN single point with band energies (12 atoms, 40 k-points, bands at 4 k-points): 9 s on 4 vCPUs (AMD EPYC).", "r²SCAN+SOC single point with band energies (12 atoms, 40 k-points, with a search for the band edges over many further k-points): 18 s on 16 vCPUs (AMD EPYC).", "Together these used 9.6 vCPU-minutes."]}}